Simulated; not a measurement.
{"formula": "GdNi4B", "space_group": "P6/mmm", "property": "surface energy and work function", "of": {"face": "(1 0 -1 1)", "termination": "half a plane of Gd, with Ni at 0.61 Å beneath it as cut"}, "method": {"name": "r²SCAN on a slab", "program": "dft", "known_error": "In our r²SCAN tests on four faces of Fe and Ni, work functions were 0.25 to 1.0 eV too low, and Fe's mean surface energy matched measurement; other magnets' are untested."}, "notes": ["The slab was started in the crystal's magnetic order, and no other was tried at the face.", "The surface stress is rough: in our test on one face of a metal, it went from 0.8 to 1.9 N/m with the mesh and the thickness.", "The moments are sizes, for each element's outermost atoms, however deep those lie. Each is within a sphere whose radius is about 0.4 of its atom's shortest bond, so a change in that bond at the face changes the value by that alone.", "The cut leaves half of one plane on each side, and a face that ends in a whole plane can have very different values.", "The cut breaks 29.8 Gd–Ni (2.87 to 3.20 Å), 24.8 Ni–Ni (2.47 to 2.87 Å), 7.4 Gd–B (2.87 Å), 5.0 Ni–B (2.03 Å) and 2.5 Gd–Gd (3.44 Å) bonds per nm², for the two new faces together.", "The slab is bare and stoichiometric. A learned potential (PET-OMat, with Tb for Gd) chose its cut and starting positions, from which r²SCAN relaxed it. A reconstruction may have been missed, and no other thickness was tried.", "The remaining notes are on the crystal's structure and ground state.", "r²SCAN can choose the wrong magnetic order in a metal."], "structure": {"cell": {"a": 4.966, "c": 6.889}, "sites": [["Gd", "1a", 0, 0, 0], ["Gd", "1b", 0, 0, 0.5], ["Ni", "2c", "1/3", "2/3", 0], ["Ni", "6i", 0.5, 0, 0.2922], ["B", "2d", "1/3", "2/3", 0.5]], "relaxed_in": "r²SCAN", "starting_structure": "a calculated one from the Materials Project", "slab": {"atoms": 72, "thickness_A": 10.9, "surface_cell": {"a": 8.49, "b": 9.93, "gamma": 107.0}}}, "values": {"surface_energy_J_per_m2": 2.09, "work_function_eV": 3.67, "tensile_surface_stress_averaged_over_directions_N_per_m": 1.7, "outer_atoms_move_out_from_slab_middle_A": {"Gd": -0.01}, "moment_within_spheres_of_topmost_atoms_μB": {"Gd": 7.06}, "their_moment_within_spheres_in_the_crystal_μB": {"Gd": 7.04}}, "ground_state": {"method": "r²SCAN", "program": "dft", "energy_above_hull_meV_per_atom": 0, "magnetic_order": "ferromagnetic"}, "notes_on_the_results": {"notes": ["Another cut of this face gives 2.11 J/m², as the mean of its two sides."]}, "run_times": {"this_property": ["The learned potential PET-OMat, first guess at the structure, which DFT may not use (12 atoms): 9 s on 4 vCPUs (Intel Xeon).", "The learned potential PET-OMat, screening and relaxations of candidate slabs, 3 runs (at most 96 atoms): from 66 s (1 face) to 2.9 min (12 faces) on 16 vCPUs, summing to 5.3 min.", "r²SCAN relaxation in a fixed cell, 4 runs (spin-polarised, cell with vacuum, 5 steps): from 31 s (24 atoms, 64 k-points) to 9.0 min (72 atoms, 20 k-points) on 16 vCPUs, summing to 17 min.", "r²SCAN single point, 8 runs (spin-polarised): from 15 s (12 atoms, 1,210 k-points) to 9.5 min (72 atoms, 42 k-points, cell with vacuum) on 16 vCPUs, summing to 26 min.", "Together these used 13 vCPU-hours.", "These runs were for 4 cuts of its faces together."]}}